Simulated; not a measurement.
{"formula": "Rb6Cl5", "space_group": "C2/m", "property": "barrier to an ion's migration", "of": {"ion": "Rb", "charge": 1, "mechanism": "vacancy", "path": "the easiest"}, "method": {"name": "HSE06 in a supercell, on paths from nudged elastic bands in the learned potential PET-OMat", "program": "The DFT code, with UPET 0.3.1 and ASE 3.30 for the paths", "known_error": "In our tests on 21 barriers of charged defects in insulators, nearly all of them vacancies, HSE06 missed the measured one by 0.16 eV on average and was too low in 17, where r²SCAN missed by 0.13 eV; none of those tests was on a magnet."}, "notes": ["The remaining notes are on the crystal's structure and ground state.", "r²SCAN+rVV10 can choose the wrong magnetic order, or give one to a crystal that really has none."], "caution": "The crystal's structure or ground state is in some doubt; see the notes after the results.", "values": {"barrier_eV": null}, "structure": {"cell": {"a": 8.063, "b": 13.963, "c": 8.063, "beta": 109.5}, "sites": [["Rb", "4i", 0.2481, 0, 0.7521], ["Rb", "8j", 0.2486, 0.1678, 0.2492], ["Cl", "2a", 0, 0, 0], ["Cl", "4g", 0, 0.3329, 0], ["Cl", "4h", 0, 0.1665, 0.5]], "relaxed_in": "r²SCAN+rVV10", "starting_structure": "a calculated one from the Alexandria database"}, "ground_state": {"method": "r²SCAN+rVV10", "program": "dft", "energy_above_hull_meV_per_atom": 36, "magnetic_order": "ferromagnetic", "kind_of_order_is_decided_in_this_method": false}, "notes_on_the_results": {"notes": ["No barrier is given, since with the charge of Rb as a simple ion, the vacancy's supercell has no gap left in HSE06, so either that isn't its charge, a level is partly filled, or the supercell is too small.", "The search ran in the learned potential PET-OMat, in a supercell of 55 atoms that repeats every 13.2 Å, with the crystal's lattice held. The vacancy is made by removing Rb⁺, against a uniform background charge. The crystal's gap is too narrow to tell whether the vacancy keeps that charge, or passes some of it to the bands. The lattice is r²SCAN+rVV10's, and HSE06's own could give another barrier. Nothing is added to HSE06 for the dispersion forces that the ground state's method has.", "r²SCAN+rVV10 by the DFT code ran first, and put the saddle that seems to limit the path at 0.56 eV above one form of the vacancy, which needn't be the lowest in r²SCAN+rVV10, with no correction for the cell's size. That isn't HSE06's value.", "As the potential relaxes it, without DFT, the vacancy is lowest at Rb2. It is 0.02 eV higher at Rb1. In HSE06, with the potential's correction for the cell's size, Rb2 is the lowest, and Rb1 is 0.01 eV higher.", "Energies are counted from the vacancy's lowest form, and the potential's values, with the same correction for the cell's size, are in brackets. Those values and all of the potential's other figures below come from structures that the potential relaxed and DFT didn't. The vacancy's hop calculated in HSE06 is one from Rb2 to Rb2, of 4.64 Å in the ab plane, with its saddle at 0.56 eV (0.50).", "The potential's own energies, on structures that it relaxed and DFT didn't, give 0.50 eV. Taken as they stand, DFT's give a path along a at 0.56 eV, which includes −0.02 eV for the cell's size, from structures that the potential relaxed and DFT didn't. That figure fails a check, so it may be far off, and doesn't count as a value.", "In the supercell the potential has 0.52 eV for the saddle that limits its own easiest path, and on the same structures, with no atom moved, a second potential, MACE-MPA-0, has 0.35 eV.", "The remaining notes are on the crystal's structure and ground state.", "The magnetic order is undecided, since a rougher run with opposed spins, which are slight within the atomic spheres, ended near or below parallel spins and wasn't followed up.", "In r²SCAN+rVV10, a gap as narrow as this crystal's is often half the real one, or less."]}, "run_times": {"this_property": ["HSE06 single point (11 atoms, 3×3×3 k-mesh, spin-polarised): 42 s on 16 vCPUs (Intel Xeon).", "HSE06 single point, 3 runs (54 atoms, 4 k-points, spin-polarised, charged cell): 2.3 to 2.8 min each on 32 vCPUs (Intel Xeon), summing to 7.8 min.", "r²SCAN+rVV10 single point (11 atoms, 3×3×3 k-mesh, spin-polarised): 17 s on 4 vCPUs (Intel Xeon).", "r²SCAN+rVV10 single point, 6 runs (54 atoms, 4 k-points, spin-polarised, charged cell): 29 to 64 s each on 16 vCPUs (Intel Xeon), summing to 4.2 min.", "The learned potential PET-OMat, relaxations and nudged elastic bands for a vacancy's hops, then single points of the smaller cell in MACE-MPA-0 (54 atoms, at least 13 paths, minima and saddles relaxed again with 274 atoms): 2.2 min on 16 vCPUs (Intel Xeon).", "The learned potential PET-OMat, finite-difference Hessian to precondition DFT's steps, 3 runs (54 atoms): 20 to 25 s each on 4 vCPUs (Intel Xeon), summing to 66 s.", "Together these used 6.2 vCPU-hours."]}}